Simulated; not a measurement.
{"title": "F₂ breaking the Ge–Ge dimer bond of (*Ge)₂(*GeI)GeI, on Ge(100)-(2×1), with one I on each dimer atom", "sort": "cleavage of a dimer bond", "process": "chemical etching, by neutral molecules or atoms in a vacuum, with no ions, light or solvent", "equation": "(*Ge)₂(*GeI)GeI + F₂(g) → (*Ge)₂GeIF + *GeIF", "notation": "A star marks an atom that is bound to the rest of the solid, a dot a dangling bond, and (g) one molecule or atom in the gas.", "surface": "Ge(100)-(2×1), with one I on each dimer atom. It was made from the H-ended face, with I in place of each H.", "molecules": ["F₂, fluorine"], "series": [{"series": "A molecule breaks one of a surface atom's bonds (the proton's relay: none; the surface: Ge(100)-(2×1), with one I on each dimer atom; the site: 1; the bond: to *GeI (a dimer bond); the atom's end groups: I; the atom's bonds to the solid: 3)", "what_changes": "the etchant", "here": "F₂"}, {"series": "A molecule breaks one of a surface atom's bonds (the etchant: F₂; the proton's relay: none; the atom's end groups: I; the atom's bonds to the solid: 3; the kind of bond: one to the solid)", "what_changes": "the surface and its site", "here": "Ge(100)-(2×1), with one I on each dimer atom; site 1; (*Ge)₂(*GeI)GeI; bond to *GeI (a dimer bond)"}], "method": {"slab": "The slab was cut from the bulk crystal, with 7 atomic layers and an H-capped back. The lowest 2 layers and their H are held. For this record DFT relaxed all but the 32 held atoms of the slab's 80 (Ge₅₆H₁₆I₈), in a periodic cell of 11.31 by 11.31 Å at 90° (1.28 nm²) that is 25 Å high. The cell's sides and the held atoms' places were set beforehand, with our DFT code, another plane-wave PAW code.", "dft": "Plane-wave PAW DFT in VASP 6.6.1, with a cutoff of 500 eV, a 2×2 mesh of k-points shifted from Γ by 0.5 and 0.5 of a step, Gaussian smearing of 0.01 eV and a dipole correction. Each gas is one molecule in a box, at the same cutoff. The PAW datasets are VASP's F_GW_new, Ge_GW, Ge_d, H_GW and I, whose projectors are applied in real space on slabs. Of an element's two, the one with the d shell as valence is for its atoms in the bonds that the search named, those that leave, those bound to N, O or F before the step, and a gas's. Structures were converged on r²SCAN+rVV10's own forces, to 0.045 eV/Å unless a doubt says otherwise, by our optimiser, in which a learned potential only chooses the next point. A few later relaxations took BFGS steps instead. Each energy is then a single point from a fresh start, with its total moment held at a whole number. Where a closed shell on a slab had orbitals that polarise easily, or a narrow gap, a start with opposed moments was tried too, and a triplet if that won, if the gap was narrow or, in r²SCAN+rVV10, if one atom had filled and empty levels close together. A molecule with a small gap was tried at other total moments. Other methods began from r²SCAN+rVV10's moments, and on a slab kept an open shell's total. The lowest state is given, and that search can miss a lower one. The values in HSE06-D3(BJ), rev-vdW-DF2 and RPBE are such single points on r²SCAN+rVV10's structures, and not those methods' own minima or saddles. RPBE has no dispersion term, so can put a state that dispersion binds, as it does a large adsorbed molecule, far too high. Short launches in RPBE start each run, seed its spins, and print the charges of r²SCAN+rVV10's orbitals, which they then hold still. Their energies and forces, of which VASP can warn, aren't used. HSE06's exact exchange is on VASP's coarser grid (PRECFOCK = Fast), which by an estimate puts about 1% of such cases off by 0.02 to 0.05 eV, or over 10% of a small value.", "search": "Paths were searched with the potential PET-MAD (PET-MAD-S 1.6, learned from r²SCAN without spin), with D3(BJ) added. From 1 choice of reacting atoms it relaxed 80 poses with the bonds half made, tried to climb from 16 of them to saddles, and drove the bonds from 26 other starts, and found 0 paths. A path, or another reaction altogether, may exist. Beside those counts, a second search from 40 new starts, with another learned potential, offered DFT no further path. Paths that begin after some other reaction were refused. Products with no other broken bond were also sought from every side of the bond. In a further try DFT led the etchant to the bond along 1 open line, which PET-MAD had helped to choose. On a line, one of the etchant's atoms was held near points 0.2 Å apart while the rest relaxed roughly, and was then let go. Saddles were sought freely from the humps of any line that ended as asked. Of 1 start, none gave the step's new bonds with no other change, and 1 took the etchant to another atom or bond.", "zero_point_terms": "They are harmonic, from the vibrations of 10 atoms at and around the reacting bonds, with all the others held. DFT's are from central differences of 0.03 Å, which soften the turning of an X–H, so that a free H₂'s or HF's reads up to about 200i cm⁻¹. "}, "known_errors": ["Where 17 saddles from the same search were set against experiments, mostly for small molecules on silicon and metals, r²SCAN+rVV10's energy from the gas was off by 0.38 eV on average (70% of their mean size), and too low in 16. Against seven measured activation energies of eliminations from silanes, halodisilanes and germanes in the gas, r²SCAN+rVV10 with zero-point terms was off by 0.18 eV on average (8%), and missed our mark on the changes between like reactions (0.28 eV off, or about 100% of their mean size). On those molecules ωB97M-V (7%) and CCSD(T) (5%) met our marks. The highest step of one atom's removal didn't predict the measured activation energies of eight whole etches of Si and SiO₂, and missed our mark. Three of those, all by halogens or their atoms, had a stage for which no path to a stable product was found, and the other five were off by 0.8 eV on average (about 80%). These checks, and any counts of repeated searches, are from calculations in our DFT code, another code. The quickest 26 of 28 steps that were searched afresh in both codes had the same sort of outcome, though in one a search found only a part of the path. Their r²SCAN+rVV10 barriers and other energies differed by a mean 0.018 eV (under 2%), and by at most 0.05 eV but for two reaction energies (0.13 and 0.28 eV), whose searches probably found different products. The other 2 weren't compared.", "In a random 44 steps with a whole barrier, a harder search from another seed moved that by a mean 0.04 eV (3%), and lowered no highest saddle by over 0.05 eV, but in two it found only a barrier 0.3 or 0.5 eV (5 or 48%) higher. Of eight with a partial or stray path, it lowered one by 1.05 eV (75% of those barriers' mean). Of 11 with no barrier, it gave a saddle in one. ", "Energies are electronic ones, extrapolated to no smearing, with no zero-point, thermal or entropy terms and no spin–orbit coupling. They hold for this slab and coverage, and the slab's size wasn't varied for this case."], "doubts": ["In this step both of the molecule's halves form new bonds. A step in which one atom is taken and the rest escapes as a radical wasn't searched, and may be easier."], "reacting_bonds": {"mechanism_searched": "The reacting Ge atom gains F, and the Ge atom from which it parts gains F.", "where_the_product's_search_began": "directly", "bonds_to_form": ["Ge49–F81", "Ge52–F82"], "bonds_to_break": ["F81–F82", "Ge49–Ge52"]}, "outcome": "No path for this step was found, so the barrier is unknown. The search ended thus: “The search with the potential found no path.” The product is the lowest that a separate search with the potential found, relaxed by DFT. That was the first search's, and a lower one was then found.", "values": [{"quantity": "barrier", "definition": "No path was found.", "eV": null}, {"quantity": "reaction energy", "definition": "The energy of the surface after the step less that of the reactants apart. It's negative where the step releases energy.", "eV": {"r²SCAN+rVV10": -5.22, "HSE06-D3(BJ)": -4.84, "rev-vdW-DF2": -5.03, "RPBE": -4.12}, "agreement": "The slab's 3 methods with dispersion agree on the sign, and span 0.38 eV, or 7% of r²SCAN+rVV10's value. RPBE, without dispersion, has the same sign as r²SCAN+rVV10.", "zero_point_term_to_add_eV": {"r²SCAN+rVV10": 0.03}}, {"quantity": "reaction energy to the lowest product found", "definition": "The same equation's energy, to the lowest product found, which was built from another form of it by exchanging the places of unlike groups on one or two atoms, and relaxed by DFT. No path to that product was calculated. This case's series take this value. Its route or site: directly. In it Ge49 is bonded to F81, F82, Ge41, Ge42 and I73; Ge52 is bonded to F82, Ge45, Ge44 and I76; F81 is bonded to Ge49; F82 is bonded to Ge52 and Ge49.", "eV": {"r²SCAN+rVV10": -6.14, "HSE06-D3(BJ)": -5.85, "rev-vdW-DF2": -5.81, "RPBE": -4.98}, "agreement": "The slab's 3 methods with dispersion agree on the sign, and span 0.33 eV, or 5% of r²SCAN+rVV10's value. RPBE, without dispersion, has the same sign as r²SCAN+rVV10."}], "states": {"about": "All of these are r²SCAN+rVV10's, unless a key names another method. An atom's number is its place in the cell, and a bonded neighbour is any atom within about 1.3 times the sum of the covalent radii, which at a saddle can be a mere contact. Energies count from the surface before the step, with any arriving gas far away. A slab's gap and edges are those of the whole thin slab at its k-points, surface states and underside included, so they aren't the material's own. Those points omit Γ, so they can overstate even the slab's gap, and serve only to compare states. Where a molecule has no bound empty level, its LUMO is a state of its box. The dipole is the whole cell's, and is positive where its positive end is on top. Bader's charges are left out where their basins were doubtful, and on a slab with covalent bonds between like atoms, where their signs can mislead. Hirshfeld's are on another scale, and are usually several times smaller. ", "in_order": [{"state": "the surface before the step", "is": "a minimum", "lengths_Å": {"Ge49–Ge52": 2.52}, "bonded_neighbours_Å": {"Ge49": "Ge41 2.43, Ge42 2.43, Ge52 2.52, I73 2.52", "Ge52": "Ge45 2.47, Ge44 2.47, Ge49 2.52, I76 2.52"}, "hirshfeld_charges_e": {"Ge49": 0.04, "Ge52": 0.06}, "gap_eV": {"r²SCAN+rVV10": 1.13, "HSE06-D3(BJ)": 1.51}, "band_edges_from_the_vacuum_eV": {"r²SCAN+rVV10": {"highest_filled": -5.54, "lowest_empty": -4.41}, "HSE06-D3(BJ)": {"highest_filled": -5.8, "lowest_empty": -4.29}}, "dipole_e_Å": -0.61}, {"state": "the arriving gas", "is": "a molecule of F₂", "lengths_Å": {"F81–F82": 1.4}, "bonded_neighbours_Å": {"F81": "F82 1.40", "F82": "F81 1.40"}, "hirshfeld_charges_e": {"F81": 0.0, "F82": 0.0}, "homo_lumo_gap_eV": {"r²SCAN+rVV10": 4.66, "HSE06-D3(BJ)": 7.13}}, {"state": "the surface after the step", "is": "a minimum", "energy_eV": -5.22, "lengths_Å": {"Ge49–F81": 1.86, "Ge52–F82": 1.86, "F81–F82": 2.37, "Ge49–Ge52": 3.5}, "bonded_neighbours_Å": {"Ge49": "F81 1.86, Ge42 2.41, Ge41 2.47, I73 2.48", "Ge52": "F82 1.86, F81 2.26, Ge44 2.50, Ge45 2.60, I76 2.55", "F81": "Ge49 1.86, Ge52 2.26", "F82": "Ge52 1.86"}, "hirshfeld_charges_e": {"Ge49": 0.21, "Ge52": 0.25, "F81": -0.19, "F82": -0.22}, "gap_eV": {"r²SCAN+rVV10": 1.04, "HSE06-D3(BJ)": 1.41}, "band_edges_from_the_vacuum_eV": {"r²SCAN+rVV10": {"highest_filled": -5.51, "lowest_empty": -4.47}, "HSE06-D3(BJ)": {"highest_filled": -5.76, "lowest_empty": -4.35}}, "dipole_e_Å": -0.6, "other_bonds_since_the_reactants": "Ge52–F81 formed"}]}, "structures": {"about": "Positions in Å of the reacting groups and the atoms that hold them, with the vacuum along +z. The minima and saddles are r²SCAN+rVV10's. The slab is periodic in its plane, so two bonded atoms may be printed a cell apart.", "the surface before the step": "Ge41 4.28 4.15 14.03; Ge42 7.16 7.03 14.03; Ge44 7.03 1.51 14.02; Ge45 9.80 4.28 14.03; Ge49 6.12 5.19 15.22; Ge52 7.90 3.41 15.35; I73 5.25 6.07 17.41; I76 8.16 3.14 17.84", "the surface after the step": "Ge41 4.35 4.17 14.06; Ge42 7.14 7.23 13.93; Ge44 7.07 1.32 14.07; Ge45 9.71 4.22 14.17; Ge49 5.86 5.69 15.28; Ge52 8.02 2.97 15.70; I73 4.74 6.51 17.34; I76 8.37 3.05 18.22; F81 7.53 5.17 15.91; F82 6.19 3.21 15.94"}, "run_times": ["r²SCAN+rVV10 relaxation in VASP, with the learned potential PET-MAD choosing the steps (80 atoms): 2,426 s on 16 vCPUs (AMD EPYC).", "r²SCAN+rVV10 single point in VASP, after a rough start in RPBE, 9 runs (80 to 82 atoms): 286 to 4,100 s each on 32 vCPUs (AMD EPYC, Intel Xeon).", "search for the step's paths with the learned potential PET-MAD and D3(BJ), 2 runs (82 atoms): 544 to 6,898 s each on 16 vCPUs (AMD EPYC).", "starts for a second search with the learned potential PET-MAD and D3(BJ), 2 runs (82 atoms): 127 to 416 s each on 8 vCPUs (AMD EPYC, Intel Xeon).", "searches for saddles and their ends with a learned potential, and not DFT, 2 runs (82 atoms): 22 to 267 s each on one shared H100.", "search for the lowest product with the learned potential PET-MAD and D3(BJ) (82 atoms): 150 s on 16 vCPUs (Intel Xeon).", "r²SCAN+rVV10 relaxation in VASP, with the learned potential PET-MAD choosing the steps, 5 runs (80 to 82 atoms): 399 to 718 s each on 32 vCPUs (AMD EPYC, Intel Xeon).", "r²SCAN+rVV10 relaxation of a molecule in VASP, with the learned potential PET-MAD choosing the steps (2 atoms): 123 s on 8 vCPUs (AMD EPYC).", "r²SCAN+rVV10 single point of a molecule in VASP, after a rough start in RPBE (2 atoms): 95 s on 8 vCPUs (AMD EPYC).", "rev-vdW-DF2 single point of a molecule in VASP, after a rough start in RPBE (2 atoms): 82 s on 8 vCPUs (AMD EPYC).", "RPBE single point of a molecule in VASP, after a rough start in RPBE (2 atoms): 48 s on 8 vCPUs (AMD EPYC).", "HSE06-D3(BJ) single point of a molecule in VASP, after a rough start in RPBE (2 atoms): 30 s on 8 vCPUs (AMD EPYC).", "rev-vdW-DF2 single point in VASP, after a rough start in RPBE, 5 runs (80 to 82 atoms): 238 to 994 s each on 16 vCPUs (AMD EPYC, Intel Xeon).", "RPBE single point in VASP, after a rough start in RPBE, 5 runs (80 to 82 atoms): 232 to 728 s each on 16 vCPUs (AMD EPYC, Intel Xeon).", "HSE06-D3(BJ) single point in VASP, after a rough start in RPBE, 5 runs (80 to 82 atoms): 671 to 1,124 s each on 32 vCPUs (AMD EPYC, Intel Xeon).", "r²SCAN+rVV10 force constants by finite differences in VASP, 4 runs (80 to 82 atoms): 2,954 to 9,295 s each on 32 vCPUs (AMD EPYC, Intel Xeon).", "r²SCAN+rVV10 force constants by finite differences in VASP (2 atoms): 323 s on 8 vCPUs (AMD EPYC).", "r²SCAN+rVV10 search for saddles and their ends in VASP, with the learned potential PET-MAD choosing the steps (82 atoms): 8,443 s on 32 vCPUs (AMD EPYC).", "search for open lines to the bond with the learned potential PET-MAD and D3(BJ) (82 atoms): 309 s on 16 vCPUs (Intel Xeon).", "r²SCAN+rVV10 search for a direct attack in VASP, with the learned potential PET-MAD choosing the steps (82 atoms): 1,622 s on 32 vCPUs (Intel Xeon).", "search for an intact product with the learned potential PET-MAD and D3(BJ) (82 atoms): 182 s on 16 vCPUs (Intel Xeon).", "r²SCAN+rVV10 relaxation in VASP, by BFGS steps (82 atoms): 1,471 s on 32 vCPUs (AMD EPYC)."]}